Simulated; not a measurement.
{"formula": "Al2MoO6", "space_group": "P4_2/mnm", "property": "point defect", "of": {"defect": "C on O's site", "site": ["O", "8j", 0.3019, 0.3019, 0.3338]}, "method": {"name": "r²SCAN supercell at one k-point, searched from several starting structures in PBEsol, corrected for its size, and set against HSE06's band edges", "program": "VASP 6.6.1, with our DFT code for the band edges and the permittivity, and pydefect 0.10.1 for the correction", "known_error": "Twenty-four acceptors' levels were 0.26 eV from measured ones on average, and mostly too deep; formation energies were 0.5 eV off for Schottky and Frenkel pairs, nearly all in halides, and a like calculation of neutral oxygen vacancies was 0.8 eV off."}, "notes": ["The remaining notes are on the crystal's structure and ground state.", "The gap in r²SCAN is typically 20 to 30% too narrow, by our tests."], "caution": "Some of these results are doubtful; see the notes after them.", "structure": {"cell": {"a": 4.487, "c": 8.572}, "sites": [["Al", "4e", 0, 0, 0.336], ["Mo", "2a", 0, 0, 0], ["O", "4f", 0.305, 0.305, 0], ["O", "8j", 0.3019, 0.3019, 0.3338]], "relaxed_in": "r²SCAN", "starting_structure": "a calculated one from the Alexandria database"}, "values": {"host_band_gap_eV": 2.21, "stable_charges": [4, 3], "further_charges_may_be_stable": true, "transition_levels": [{"charges": "+4/+3", "above_valence_band_eV": null, "below_conduction_band_eV": null}], "formation_energy_with_fermi_level_at_valence_band_top_eV": {"+4": -3.63, "+3": null}, "formation_energy_with_fermi_level_in_mid_gap_eV": null, "growth_for_these_energies": {"favours_the_defect": "most", "chemical_potentials_from_elements_at_0_K_eV": {"C": 0.0, "O": -2.06}, "in_equilibrium_with": ["the phases into which the crystal would decompose, in its place", "elemental C", "solid Al₂O₃ from the Materials Project", "solid Al₂Mo₃O₁₂ from the Materials Project", "solid Mo₄O₁₁ from OQMD"]}}, "ground_state": {"method": "r²SCAN", "program": "our DFT code", "energy_above_hull_meV_per_atom": 60, "magnetic_order": "none"}, "notes_on_the_results": {"notes": ["Charges from +4 to −2 were calculated, in a supercell of 90 atoms whose images lie 9.7 Å apart. There, at one mean-value k-point, away from Γ, VASP relaxed 24 defect structures with PBEsol, and then, with r²SCAN, the best at each charge that the defect held. A relaxation stops, often at its first step in the second functional, once it is predicted to gain under 4 meV more in the first or 8 meV in the second, and that gain is counted. One that runs out of steps may have up to 50 meV left. The size correction (after Kumagai and Oba) uses a static permittivity of 25. Of two sites it is on the one that is lowest at a charge of −2, by 0.83 eV in PBEsol. Its other charges were started only there, and on another site its levels may differ.", "Aligned by the mean electrostatic potential, HSE06's valence-band top lies 0.77 eV below r²SCAN's, and its conduction-band bottom 0.22 eV above r²SCAN's, whose gap is 1.22 eV with the supercell's settings. Unless it is said below, a deep level stays put while those edges move, so its depth changes by that edge's shift.", "The level (+4/+3) isn't settled: at a charge of +3, not every starting structure settled in the search for a distortion that traps its electron. It isn't known whether the defect can turn negative.", "At a charge of +4, it has 3 O at 1.44 Å, where O had 1 Mo at 1.90 Å and 2 Al at 1.92 Å (of which 2 Al are now 2.31 to 2.59 Å away and 1 Mo is now 3.28 Å away), and lies 1.7 Å off the site.", "At a charge of +2 it or the atoms near it can rearrange, but the best such structure that was found misses being stable by 0.78 eV where it comes nearest: it has 2 O at 1.46 Å, 1 Al at 1.95 Å and 1 Mo at 2.05 Å, where O had 1 Mo at 1.90 Å and 2 Al at 1.92 Å (of which 1 Al is now 3.26 Å away), and lies 1.2 Å off the site.", "These energies put the crystal 60 meV per atom above its competing phases of other formulas, so it is taken as level with them, which narrows the chemical potentials' range or fixes them.", "These further numbers aren't settled. At a charge of +3 the search for a trapped electron found one that is bound by 0.61 eV, but its level reached the gap's other edge, where this method can't follow it. The distortion that traps the electron costs 0.83 eV, so that its light would peak at 0.77 eV. With a calculated band mass of 1.1 free-electron masses, a hydrogen-like model would bind the electron at a charge of +3 by roughly 0.36 eV, though it doesn't hold for so tight an orbit.", "Whether a charge more negative than +3 is stable isn't known, since that turns on an energy that this method can't give.", "These numbers aren't settled, and are only for information. With the Fermi level at the valence-band top, the formation energy came out at −1.67 eV or less at a charge of +3, 0.34 eV or less at +2, 2.46 eV or less at +1, 4.64 eV or less at 0, 7.85 eV at −1 and 10.12 eV at −2. A bound isn't a run's energy, but that of the next charge with a weakly bound carrier added. In mid-gap the formation energy came out at 0.79 eV.", "O₂ is taken as no richer than at 1000 K and 1 bar, and all else is at 0 K. With the Fermi level less than 0.91 eV above the valence-band top its energy is below zero, so it would form until it had pushed the Fermi level back. No growth is in equilibrium with so unstable a crystal. Its own atoms' chemical potentials are on average 0.06 eV higher than those that are used, and one element's may be many times that, which would shift the formation energies, but not the levels.", "No charge more positive than +4 was calculated, though it may reach one, so a level may be missing, and the formation energy too high. Only the nearest neighbours are listed, so longer bonds may be left out."]}, "run_times": {"this_property": ["Our DFT code, r²SCAN single point (18 atoms, 75 k-points): 9 s on 4 vCPUs (AMD EPYC).", "Our DFT code, HSE06 single point (18 atoms, 108 k-points): 31 s on 16 vCPUs (AMD EPYC).", "Our DFT code, r²SCAN single point with band energies (18 atoms, 128 k-points, bands at 4 k-points): 13 s on 4 vCPUs (Intel Xeon Platinum 8375C).", "Our DFT code, r²SCAN DFPT Γ-point phonons, permittivity and Born charges with their ground state (18 atoms, 128 k-points, further k-points of its own for the field's response): 5 s on one H100 GPU.", "pydefect, finite-size charge corrections, 27 runs: 2 to 3 s each on 4 vCPUs, summing to 60 s.", "Its runs, timed or not, include those on the perfect crystal, and any on an element, but not those behind its hull of competing phases."]}}